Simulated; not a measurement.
{"formula": "ZnP3", "space_group": "Pmmn", "property": "Seebeck coefficient against doping and temperature", "of": {"carriers": "holes"}, "method": {"name": "Boltzmann equation at a constant relaxation time, on HSE06's bands with spin–orbit coupling, as our own script fitted them to its levels and r²SCAN's", "program": "The DFT code and BoltzTraP2 26.3.1", "known_error": "In our tests on five undoped semimetals at 300 K, it had the wrong sign in two, and missed the measured coefficients by 8 to 79 μV/K, while it gave another, Fe₂VAl, a false gap of about 1 eV. In later tests with the DFT code on ScAs and WSi₂, whose bands overlap by over 1 eV, it had the right signs, and missed their small coefficients by up to 7 μV/K. Our only test on a doped crystal whose bands overlap by over 0.1 eV in r²SCAN was Cu₃SbSe₄, which is really a semiconductor, and there it missed measured coefficients by up to 370 μV/K."}, "notes": ["Each mass is that of one parabolic band with as many holes and the same conductivity or Seebeck coefficient. Those are of the holes alone, and count the undoped crystal's own among them. The Seebeck mass is null where no such band was found.", "While one sign of carrier conducts, the coefficient depends on how the relaxation time changes with energy, and not on its length. The second set of values has scattering in proportion to the density of states, which in doped crystals missed measurements by more, nearly always falling short, and sometimes had the wrong sign. Among undoped semimetals it had the measured sign in CoSi, NbP, NbAs, TaAs and ScAs, but on r²SCAN's bands not in Fe₂VAl.", "Doping only moves the Fermi level in the static crystal's bands, which is crude at 10²¹ per cm³. Phonon drag and polarons are left out, and whether the crystal can be so doped or so heated isn't calculated."], "caution": "Some of these results are doubtful; see the notes after them.", "structure": {"origin_choice": 2, "cell": {"a": 4.195, "b": 7.269, "c": 4.863}, "sites": [["Zn", "2a", 0.25, 0.25, 0.0842], ["P", "2b", 0.25, 0.75, 0.1544], ["P", "4e", 0.25, 0.0022, 0.4044]], "relaxed_in": "r²SCAN", "starting_structure": "a calculated one from the Alexandria database"}, "values": {"seebeck_coefficient_microvolt_per_K": null}, "ground_state": {"method": "r²SCAN", "program": "dft", "energy_above_hull_meV_per_atom": 69, "magnetic_order": "none"}, "notes_on_the_results": {"notes": ["The fit to HSE06's levels misses by more than our check allows. The interpolation misses further points by about 37 meV, which is more than our check allows. So the figures are only a guide, and aren't counted as this crystal's values.", "The bands are r²SCAN's, corrected by a fit to HSE06's own levels at 78 k-points. Near the edges the fit misses a point that is left out of it by about 32 meV, on average.", "The bands have an overlap of 5.24 eV, against an overlap of 4.68 eV in r²SCAN with spin–orbit coupling. A narrow gap or an overlap can change much with the method, and these results with it.", "Within 0.3 eV of their top, the valence bands have maxima at the zone-boundary point k = (0.5, 0.5, 0.5) (one valley). Here k is in the reciprocal axes of the conventional cell. Valleys with a barrier of under 15 meV between them count as one.", "BoltzTraP2 interpolated the bands from 840 k-points that symmetry leaves distinct, and misses further points in and around the overlap by about 37 meV.", "If the real crystal has a gap, even HSE06 may leave it too narrow or closed, since the structure was relaxed without one, which can move the bonds that set it.", "The undoped crystal's own electrons and holes change the coefficient by 10 μV/K or more up to 10²¹ per cm³ at 300 K, up to 10²¹ at 600 K and up to 10²¹ at 900 K, and the second set's often at heavier doping and lower temperature too. Those values, of which some even have their sign reversed, hang on the overlap, and on giving electrons and holes the same relaxation time.", "The undoped values hang on the overlap, and the coefficient above all on the assumption that electrons and holes have the same relaxation time.", "The values without an axis are for grains of all orientations side by side. It can conduct under 5% as well along b and along c as it does at best, so the coefficient there is of little use, and a few carriers of the other sign can set it.", "The highest power factor is sought among the dopings of 10¹⁷ to 10²¹ per cm³ that give the coefficient the carriers' own sign, and leave the Fermi level within 0.5 eV of the overlap. At 600 and 900 K there is no such doping. At 300 K its coefficient is under 100 μV/K in size, so the carriers' own conduction of heat would leave a poor thermoelectric."]}, "run_times": {"this_property": ["r²SCAN+SOC single point with band energies, 11 runs (8 atoms, 336 k-points): from 9 s (bands at 133 k-points) to 35 s (bands at 135 k-points) on 16 vCPUs, summing to 3.0 min.", "Gaussian-process model of a hybrid's correction to the bands, 5 runs: 1 s each on 4 vCPUs (AMD EPYC), summing to 5 s.", "HSE06+SOC single point with band energies, 4 runs (8 atoms, 75 k-points, light settings): from 39 s (bands at 18 k-points) to 1.7 min (bands at 14 k-points) on 16 vCPUs, summing to 4.7 min.", "BoltzTraP2, band interpolation and Boltzmann transport (8 atoms, 14 bands, 840 irreducible k-points): 27 s on 4 vCPUs (AMD EPYC).", "BoltzTraP2, band interpolation and search for valleys (8 atoms, 14 bands, 840 irreducible k-points): 20 s on 4 vCPUs (AMD EPYC).", "Together these used 2.1 vCPU-hours."]}}